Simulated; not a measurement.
{"property": "hyperfine couplings of a paramagnetic defect, as ESR and ENDOR would see them", "host": "silicon", "formula": "Si", "defect": "an interstitial Mn", "symbol": "Mn_i", "charge": 1, "spin_S": "2", "method": "Every coupling is calculated by DFT, and not measured, in the plane-wave PAW program VASP 6.6.1 (a patched build), with the tensors as in Szász, Hornos, Marsman and Gali (Phys. Rev. B 88, 075202). Each is under its method's name: the screened hybrid HSE06; DD-PBE0, an unscreened hybrid with a share of 1/ε∞ = 0.089 of exact exchange (with ε∞ from HSE06 in our DFT code); the meta-GGA r²SCAN; or the GGA PBEsol. With less exact exchange a trapped carrier tends to spread further. The cell has 216 sites, on r²SCAN's lattice from our DFT code, with the Γ point alone, a cutoff of 400 eV and the PAW files Mn_pv and Si_GW. The starting structure and the spin came from an earlier search over sites, shapes and spins, in r²SCAN and HSE06 in our DFT code. HSE06 relaxed it at that spin, aiming at forces under 0.05 eV/Å. Each method was then made self-consistent at that one structure and spin, from HSE06's orbitals. To show the one k-point's error, which is probably smaller in the hybrids, PBEsol was also run on a 2×2×2 Monkhorst–Pack mesh. The contact term includes VASP's perturbative term for the core's polarisation at Mn, which VASP finds with a GGA's potential in every method. It leaves out the frozen core's polarisation at Si. No zero-field splitting is given, since this method can't give one for spins on heavier atoms or on separate anions. The calculation is scalar-relativistic, with no spin–orbit coupling, and so has no g shift and no orbital term. It has no vibrations either. Nuclear spins, moments and abundances are from EasySpin's table, after Stone (IAEA INDC(NDS)-0658 and 0650).", "lab_check": "For transition-metal guests' own nuclei, the method missed its check against 28 measured couplings: HSE06's median error in a coupling's size was 39%, with 8 within 30%. DD-PBE0's was 39%, r²SCAN's 51% and PBEsol's 48%. Even the 16 d³ and d⁵ ions of V to Fe, which have little orbital moment, were all too small in size in HSE06, by 30 to 57%. The 5 d⁷ and d⁸ ions of Co, Ni and Cu, whose orbital term is left out, were all too large, by 15 to 216%. For nuclei other than transition-metal guests' own, the method passed its check against 73 measured couplings of 45 centres: HSE06's median error in a coupling's size was 7%, with 65 within 30%. DD-PBE0's was 7%, r²SCAN's 10% and PBEsol's 19%. HSE06's median error in 16 measured quadrupole couplings' sizes was 8%, and 58 of 71 centres had the point group of their source's model. Signs weren't checked, and many of the measured values were read from abstracts or from others' tables. Another 8 measured centres have no finished calculation.", "known_error": "In tests in HSE06 on a few centres, the largest coupling of the atom with the most spin changed by up to 7% in a cell twice as large (5 centres, in SiC, AlN, Si₃N₄ and HfO₂), by up to 3% with a higher cutoff and finer grids (9 centres), and by under 1% when relaxed further (10). In the first two of those tests, weaker couplings changed by up to 11% and 6%. All of those were at the Γ point. For five more centres in smaller cells of InGaZnO₄, In₂O₃ and ZnO, three of them at a mean-value point, the higher cutoff and finer grids changed none by over 4%. In narrower gaps the spin reaches further, and the errors are larger: for Se⁺ in Si, in PBEsol, 512 sites on a mesh changed the nearest Si's coupling by about 20%, and a weaker one by over a factor of two. Each PAW file was tested on a few small radicals or free ions, against all-electron X2C in PySCF in the same functional, with the coupling's operator by our own code. Each isotope below has VASP's error in a for the worst test with s-like spin, and for the worst with pure p or d spin, whose a comes from polarisation alone, where there was such a test. Those errors are percentages of the all-electron HSE06 value, and a positive one lies on the side away from zero. With p or d spin, much of r²SCAN's and PBEsol's difference from HSE06 in a is this error in the core's treatment, so b and the atoms' spins compare the functionals more fairly. The field gradients weren't tested in that way. Quadrupole couplings of B, Zn, Ga, Ge and In may be somewhat off. Searching 61 defects again, with three times the random moves, found a lower state at 7 of their 183 stable charges (4%).", "definitions": "Couplings are for H = S·A·I, with the state's whole spin S, and include the sign of the isotope's magnetic moment. The isotropic part a is the contact term. The axial part b is half of the dipolar principal value of largest size, so an axial tensor has a + 2b along its axis and a − b across it. At g = 2, 28.0 MHz splits a line by 1 mT. Vzz is the electric field gradient's principal value of largest size, and η is |Vxx − Vyy|/|Vzz|. In the methods other than HSE06, b and Vzz are from the principal values whose axes lie nearest to HSE06's. An atom's spin is the net spin, in electrons, of all the space that is nearer to it than to any other atom, so a vacancy's is shared among its neighbours. The parts by angular momentum are those within its PAW sphere, which misses much of a diffuse orbital and can take in some of a neighbour's. Places are in Å from the defect's middle. They and the axes are in the Cartesian frame of the primitive cell below. A small v is a vacancy.", "notes": ["Spin lies in the d shell of Mn. Except in high-spin d⁵ and octahedral d³, the missing orbital term can change its couplings by up to a factor of three, or even their sign."], "structure_in_HSE06": {"in_words": "One Mn lies between the sites, with 10 Si at 2.40 to 2.78 Å.", "atoms_as_element_x_y_z_spin": ["Mn 0.00 0.00 0.00 3.76", "Si 1.39 1.39 -1.39 0.04", "Si 1.45 -1.42 1.42 0.04", "Si -1.42 -1.42 -1.45 0.04", "Si -1.42 1.45 1.42 0.04", "Si -0.01 -0.01 2.73 0.02", "Si -2.73 -0.01 0.01 0.02", "Si -0.01 -2.73 0.01 0.02", "Si -0.02 2.78 0.02 -0.02", "Si 2.78 -0.02 0.02 -0.02", "Si -0.02 -0.02 -2.78 -0.02"]}, "spin_on_all_atoms_by_element": {"HSE06": {"Mn": 3.76, "Si": 0.24}, "DD-PBE0": {"Mn": 3.43, "Si": 0.57}, "r²SCAN": {"Mn": 3.51, "Si": 0.49}, "PBEsol": {"Mn": 3.02, "Si": 0.98}, "PBEsol on the mesh": {"Mn": 3.12, "Si": 0.88}}, "isotopes": {"⁵⁵Mn": {"I": "5/2", "γ/2π_MHz/T": 10.529, "Q_barn": 0.33, "natural_abundance_percent": 100.0, "tests_on_radicals": {"with pure d spin": {"all_electron_a_in_HSE06_MHz": -291, "VASP's_error_percent": {"HSE06": -9, "r²SCAN": 13, "PBEsol": 0}}}}, "²⁹Si": {"I": "1/2", "γ/2π_MHz/T": -8.465, "natural_abundance_percent": 4.6832, "tests_on_radicals": {"with s-like spin": {"all_electron_a_in_HSE06_MHz": -416, "VASP's_error_percent": {"HSE06": 1, "r²SCAN": -5, "PBEsol": 2}}, "with pure p spin": {"all_electron_a_in_HSE06_MHz": -145, "VASP's_error_percent": {"HSE06": 3, "r²SCAN": -15, "PBEsol": 8}}, "VASP's_error_in_b_in_HSE06_percent": -1}}}, "about_the_shells": "No symmetry was imposed on the runs. The approximate point group has those of the crystal's operations that keep the nearby atoms within 0.07 Å (0.2 Å in a flexible network, if its bonds match), and the main spins and their couplings within 15%, in HSE06 or on a mesh if one was run. Spins and tensors are averaged over it, since the supercell and its k-point often have less symmetry than the defect. Where they split like nuclei by more than that, the group found is too low. A shell is the nuclei of one element that lie about as far from the defect's middle and whose principal values match within about 5% of the largest, by symmetry or by chance. Its values are their mean, and its place, neighbours and axis are those of one of them. Only the defect's own atoms, those with the most spin and the most strongly coupled are given, and none that lies nearly as close to the defect's image in the next cell. The values are for one frozen structure, whose spin can be gathered on fewer atoms than ESR finds. A real centre that hops or tunnels between like distortions shows their average, and one on another of the host's sites may differ.", "approximate_point_group": "C3v", "shells": [{"nucleus": "⁵⁵Mn", "count": 1, "role": "the defect's own and the one with the most spin in HSE06", "place_Å": "0.00 0.00 0.00", "neighbours": "10 Si at 2.40 to 2.78 Å", "spin_on_each_atom": {"HSE06": 3.756, "DD-PBE0": 3.43, "r²SCAN": 3.508, "PBEsol": 3.019, "PBEsol on the mesh": 3.122}, "spin_in_its_sphere_in_HSE06": {"s": 0.024, "p": 0.025, "d": 3.614}, "isotropic_a_MHz": {"HSE06": -107, "DD-PBE0": -89.5, "r²SCAN": -60.2, "PBEsol": -79.2, "PBEsol on the mesh": -78.3}, "core's_part_of_a_in_HSE06_MHz": -227, "axial_b_MHz": {"PBEsol": -10.5, "PBEsol on the mesh": -14.4}, "principal_values_in_HSE06_MHz": [-137, -91.7, -91.7], "axis_of_b_in_HSE06": "0.58 0.58 -0.58", "quadrupole_coupling_eQVzz/h_MHz": {"HSE06": -46.3, "DD-PBE0": -44.8, "PBEsol": -28.2, "PBEsol on the mesh": -39.2}, "η_in_HSE06": 0.0}, {"nucleus": "²⁹Si", "count": 1, "place_Å": "1.39 1.39 -1.39", "from_the_nearest_atom_with_the_most_spin_Å": 2.4, "neighbours": "4 Si at 2.35 to 2.43 Å and 1 Mn at 2.40 Å", "spin_on_each_atom": {"HSE06": 0.037, "DD-PBE0": 0.059, "r²SCAN": 0.058, "PBEsol": 0.08, "PBEsol on the mesh": 0.074}, "spin_in_its_sphere_in_HSE06": {"s": -0.006, "p": 0.014, "d": -0.002}, "isotropic_a_MHz": {"HSE06": 15.0, "DD-PBE0": 12.6, "r²SCAN": 10.9, "PBEsol": 12.3, "PBEsol on the mesh": 10.2}, "axial_b_MHz": {"HSE06": 1.38, "DD-PBE0": 1.34, "r²SCAN": 1.59, "PBEsol": 1.45, "PBEsol on the mesh": 1.33}, "principal_values_in_HSE06_MHz": [17.8, 13.7, 13.7], "axis_of_b_in_HSE06": "0.58 0.58 -0.58"}, {"nucleus": "²⁹Si", "count": 3, "place_Å": "1.45 -1.42 1.42", "from_the_nearest_atom_with_the_most_spin_Å": 2.47, "neighbours": "4 Si at 2.34 to 2.41 Å and 1 Mn at 2.47 Å", "spin_on_each_atom": {"HSE06": 0.04, "DD-PBE0": 0.061, "r²SCAN": 0.06, "PBEsol": 0.082, "PBEsol on the mesh": 0.076}, "spin_in_its_sphere_in_HSE06": {"s": -0.002, "p": 0.013, "d": 0.003}, "isotropic_a_MHz": {"HSE06": 5.62, "DD-PBE0": 5.25, "r²SCAN": 3.04, "PBEsol": 3.98, "PBEsol on the mesh": 3.66}, "axial_b_MHz": {"HSE06": 1.09, "DD-PBE0": 1.27, "r²SCAN": 1.39, "PBEsol": 1.35, "PBEsol on the mesh": 1.25}, "principal_values_in_HSE06_MHz": [7.81, 4.84, 4.22], "axis_of_b_in_HSE06": "0.65 -0.54 0.54"}, {"nucleus": "²⁹Si", "count": 3, "place_Å": "-0.01 -2.73 0.01", "from_the_nearest_atom_with_the_most_spin_Å": 2.73, "neighbours": "4 Si at 2.36 to 2.41 Å and 1 Mn at 2.73 Å", "spin_on_each_atom": {"HSE06": 0.019, "DD-PBE0": 0.035, "r²SCAN": 0.03, "PBEsol": 0.043, "PBEsol on the mesh": 0.043}, "spin_in_its_sphere_in_HSE06": {"s": 0.002, "p": 0.009}, "isotropic_a_MHz": {"HSE06": -3.85, "DD-PBE0": -3.11, "r²SCAN": -3.71, "PBEsol": -2.41, "PBEsol on the mesh": -3.24}, "axial_b_MHz": {"HSE06": -1.56, "DD-PBE0": -1.81, "r²SCAN": -1.86, "PBEsol": -1.88, "PBEsol on the mesh": -1.77}, "principal_values_in_HSE06_MHz": [-6.96, -2.52, -2.07], "axis_of_b_in_HSE06": "0.71 0.00 0.71"}, {"nucleus": "²⁹Si", "count": 3, "place_Å": "-2.78 -2.78 -2.76", "from_the_nearest_atom_with_the_most_spin_Å": 4.81, "neighbours": "4 Si at 2.34 to 2.35 Å", "spin_on_each_atom": {"HSE06": 0.012, "DD-PBE0": 0.019, "r²SCAN": 0.018, "PBEsol": 0.024, "PBEsol on the mesh": 0.023}, "spin_in_its_sphere_in_HSE06": {"s": 0.002, "p": 0.005, "d": 0.001}, "isotropic_a_MHz": {"HSE06": -3.51, "DD-PBE0": -3.48, "r²SCAN": -4.32, "PBEsol": -2.57, "PBEsol on the mesh": -3.77}, "axial_b_MHz": {"HSE06": -0.65, "DD-PBE0": -0.83, "r²SCAN": -0.86, "PBEsol": -0.97, "PBEsol on the mesh": -0.89}, "principal_values_in_HSE06_MHz": [-4.81, -2.91, -2.83], "axis_of_b_in_HSE06": "0.60 0.60 0.52"}, {"nucleus": "²⁹Si", "count": 3, "place_Å": "2.78 -0.02 0.02", "from_the_nearest_atom_with_the_most_spin_Å": 2.78, "neighbours": "4 Si at 2.35 to 2.43 Å and 1 Mn at 2.78 Å", "spin_on_each_atom": {"HSE06": -0.016, "DD-PBE0": 0.0, "r²SCAN": -0.007, "PBEsol": 0.012, "PBEsol on the mesh": 0.011}, "spin_in_its_sphere_in_HSE06": {"s": 0.001, "p": -0.008, "d": 0.002}, "isotropic_a_MHz": {"HSE06": -2.67, "DD-PBE0": -2.58, "r²SCAN": -2.37, "PBEsol": -2.25, "PBEsol on the mesh": -2.84}, "axial_b_MHz": {"HSE06": -0.48, "DD-PBE0": -0.39, "r²SCAN": -0.46, "PBEsol": 0.16, "PBEsol on the mesh": -0.4}, "principal_values_in_HSE06_MHz": [-3.63, -2.58, -1.8]}, {"nucleus": "²⁹Si", "count": 1, "place_Å": "2.74 2.74 -2.74", "from_the_nearest_atom_with_the_most_spin_Å": 4.75, "neighbours": "4 Si at 2.35 to 2.36 Å", "spin_on_each_atom": {"HSE06": 0.006, "DD-PBE0": 0.006, "r²SCAN": 0.004, "PBEsol": 0.009, "PBEsol on the mesh": 0.008}, "spin_in_its_sphere_in_HSE06": {"s": -0.001, "p": 0.001, "d": 0.001}, "isotropic_a_MHz": {"HSE06": 2.95, "DD-PBE0": 2.73, "r²SCAN": 3.03, "PBEsol": 2.29, "PBEsol on the mesh": 1.75}, "axial_b_MHz": {"HSE06": -0.32, "DD-PBE0": -0.26, "r²SCAN": -0.27, "PBEsol": -0.29, "PBEsol on the mesh": -0.2}, "principal_values_in_HSE06_MHz": [3.27, 3.27, 2.31], "axis_of_b_in_HSE06": "0.58 0.58 -0.58"}, {"nucleus": "²⁹Si", "count": 6, "place_Å": "4.09 -1.38 -1.37", "from_the_nearest_atom_with_the_most_spin_Å": 4.53, "neighbours": "4 Si at 2.35 to 2.36 Å", "spin_on_each_atom": {"HSE06": 0.003, "DD-PBE0": 0.004, "r²SCAN": 0.004, "PBEsol": 0.005, "PBEsol on the mesh": 0.006}, "spin_in_its_sphere_in_HSE06": {"s": 0.001, "p": 0.003}, "isotropic_a_MHz": {"HSE06": -2.31, "DD-PBE0": -2.49, "r²SCAN": -2.75, "PBEsol": -2.58, "PBEsol on the mesh": -2.86}, "axial_b_MHz": {"HSE06": -0.29, "DD-PBE0": -0.29, "r²SCAN": -0.29, "PBEsol": -0.28, "PBEsol on the mesh": -0.28}, "principal_values_in_HSE06_MHz": [-2.89, -2.07, -1.97], "axis_of_b_in_HSE06": "0.75 -0.45 -0.49"}], "agreement_between_methods": {"about": "Each is against HSE06. The overlap is 1 − Σ|s − s′|/Σ(|s| + |s′|) over all atoms, and is 1 where their spins are the same. The counts and the mean are over the shells above that have a principal value of 5 MHz or more in HSE06, and the mean is of the changes' sizes, in the principal value whose axis lies nearest to that of HSE06's largest.", "DD-PBE0": {"overlap_of_the_atoms'_spins": 0.92, "shells_with_the_same_sign_of_a": "4 of 4", "same_strongest_shell": true, "mean_change_in_the_largest_principal_value_percent": 7}, "r²SCAN": {"overlap_of_the_atoms'_spins": 0.94, "shells_with_the_same_sign_of_a": "4 of 4", "same_strongest_shell": true, "mean_change_in_the_largest_principal_value_percent": 22}, "PBEsol": {"overlap_of_the_atoms'_spins": 0.82, "shells_with_the_same_sign_of_a": "4 of 4", "same_strongest_shell": true, "mean_change_in_the_largest_principal_value_percent": 17}}, "host_crystal": {"space_group": "Fd-3m", "primitive_cell_Å": ["0.0000 2.7221 -2.7221", "-2.7221 -2.7221 0.0000", "0.0000 2.7221 2.7221"], "supercell_matrix": [[-3, -6, -3], [-3, 0, 3], [-3, 0, -3]], "nearest_image_Å": 16.3}, "run_times": ["a rough start in PBEsol or PBEsol+U, an HSE06 relaxation, and the couplings in HSE06 and then in the three other methods, and in PBEsol on a mesh, in VASP (217 atoms): 5,912 s on 32 vCPUs (Intel Xeon)."]}